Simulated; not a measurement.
{"formula": "Ca2Pd3PtSn4", "space_group": "P-4m2", "property": "electric field gradients and quadrupole couplings", "method": {"name": "r²SCAN", "program": "our DFT code", "known_error": "These runs use's own PAW data, which differ from the ground state's."}, "notes": ["The gradients are for atoms at rest. Vzz is the tensor's principal value of largest size. A coupling is the size of eQVzz/h, for the isotope's tabulated quadrupole moment Q (Stone, IAEA, INDC(NDS)-0833, 2021). A site's number counts its element's sites in the structure's order.", "Spin–orbit coupling is left out, which can move the gradients at and beside Pt and Sn. In our tests it moved some heavy elements' by next to nothing, and Bi's in Bi₂Se₃ by over half.", "We haven't compared a gradient at Pt with measurement, so the known error doesn't cover it."], "caution": "Some of these results are doubtful; see the notes after them.", "values": {"sites": {"Ca": {"Vzz_1e21_V_per_m2": 0.42, "asymmetry": 0.47, "isotope": "43Ca", "quadrupole_coupling_size_MHz": 0.414, "highest_NQR_line_MHz": 0.087}, "Pd1": {"Vzz_1e21_V_per_m2": 3.84, "asymmetry": 0.0, "isotope": "105Pd", "quadrupole_coupling_size_MHz": 61.3, "highest_NQR_line_MHz": 18.4}, "Pd2": {"Vzz_1e21_V_per_m2": -2.09, "asymmetry": 0.02, "isotope": "105Pd", "quadrupole_coupling_size_MHz": 33.4, "highest_NQR_line_MHz": 10.0}, "Pt": {"Vzz_1e21_V_per_m2": 3.95, "asymmetry": 0.0, "Vzz_axis": "along c"}, "Sn1": {"Vzz_1e21_V_per_m2": -13.0, "asymmetry": 0.0}, "Sn2": {"Vzz_1e21_V_per_m2": -12.8, "asymmetry": 0.0}, "Sn3": {"Vzz_1e21_V_per_m2": 3.43, "asymmetry": 0.58}}}, "structure": {"cell": {"a": 4.523, "c": 10.898}, "sites": [["Ca", "2g", 0, 0.5, 0.2418], ["Pd", "1a", 0, 0, 0], ["Pd", "2g", 0, 0.5, 0.6346], ["Pt", "1b", 0.5, 0.5, 0], ["Sn", "1c", 0.5, 0.5, 0.5], ["Sn", "1d", 0, 0, 0.5], ["Sn", "2g", 0, 0.5, 0.8735]], "relaxed_in": "r²SCAN", "starting_structure": "a calculated one from the Alexandria database"}, "ground_state": {"method": "r²SCAN", "program": "our DFT code", "energy_above_hull_meV_per_atom": 39, "magnetic_order": "none"}, "notes_on_the_results": {"notes": ["At Pt, a coarser mesh of k-points changes the gradient by 6%.", "By Löwdin's projections in our DFT code, Pt's d orbitals hold 9.12 electrons, and dxy + dx²−y² − (dxz + dyz)/2 − dz² is −0.05, with z along the axis of Vzz. These counts move charge from anions to cations, so they compare only between sites with like neighbours, and to about 0.03 electron. A positive imbalance makes Vzz more positive, but uneven p orbitals, which aren't counted, often outweigh it.", "The gradient at Pd1, Pd2 and Pt is what is left of large parts that cancel. In our repeats of gradients over 0.3 × 10²¹ V/m² that passed our other checks, our DFT code's and VASP's sizes differed by over a quarter at 3 of 36 sites of Pd.", "At Ca, Pd1, Pd2, Sn1, Sn2 and Sn3, a coarser mesh of k-points may change the gradient by up to a quarter, or by 0.04 × 10²¹ V/m² where it is small."]}, "run_times": {"this_property": ["Our DFT code, r²SCAN single point with electric field gradients (10 atoms, 1,690 k-points): 4.5 min on 4 vCPUs (Intel Xeon).", "Our DFT code, r²SCAN single point with electric field gradients on a coarser k-mesh as a check (10 atoms, 784 k-points): 59 s on 4 vCPUs (Intel Xeon).", "Our DFT code, r²SCAN single point (10 atoms, 384 k-points): 42 s on 4 vCPUs (AMD EPYC).", "Together these used 25 vCPU-minutes."]}}